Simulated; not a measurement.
{"material": "rutile TiO₂ with 6 Zr for Ti in 8 formula units, with its cations in a quasi-random order, stress-free", "wanted": "its permittivity, soft modes and gap, as a capacitor's dielectric", "series": ["rutile TiO₂ with n times 1 Zr for Ti, with its cations in a quasi-random order, stress-free: the share changes", "rutile TiO₂ with 6 M for Ti in 8 formula units, with its cations in a quasi-random order, stress-free: M changes"], "method": "Plane-wave PAW DFT in VASP 6.6.1 (a patched build, r10), at 0 K and without spin, in a neutral periodic cell, Ti₂Zr₆O₁₆. It has a cutoff of 600 eV, mostly the GW potentials, a correction for Pulay stress, and 16 k-points, moved a quarter of a step off Γ. Its cations' order is the one in that cell whose pair correlations are nearest to a random alloy's. The learned potential PET-MAD searched for distortions from 34 shaken starts, and PBEsol relaxed its lowest minimum. As the cell repeats, its remaining Ti atoms form endless rows of sites under 4.7 Å apart. Each functional relaxed the atoms and the lattice itself, and went on downhill wherever a vibration at Γ was unstable, alone or with a strain, whose stiffness was taken from the learned potential. So only distortions with this cell's period were tried. Force constants are by central differences: along all 69 directions in PBEsol, and along the soft and polar ones (12 in r²SCAN+rVV10 and 13 in the LDA) in the others, with PBEsol's between the rest. Optical permittivities and Born charges are by perturbation theory, which VASP doesn't have for meta-GGAs. So each permittivity that is labelled r²SCAN+rVV10 has that functional's structure and forces, but PBEsol's optical part and Born charges on that structure. For fields of 1 MV/cm, the atoms are relaxed at fixed strain under the field's forces on their zero-field Born charges, with the symmetry that the field leaves. Gaps are on a finer mesh through Γ. A hybrid's is for the r²SCAN+rVV10 structure, as PBEsol's gap there plus the hybrid's change from it on a coarse mesh. The dielectric-dependent hybrid is PBE0 with its share of exact exchange set to 1 over PBEsol's mean optical permittivity there.", "definitions": "Permittivities are relative and at fixed strain, for one domain with classical ions at 0 K, and have no part from moving walls, hopping defects or carriers. a, b and c are the conventional axes of the ideal rutile structure, as this cell deforms them. Where it shears them, values along a, b and c are along the three perpendicular directions that lie nearest to them. A mean is a third of the trace. A numerical range is for every force constant being 0.1 eV/Å² stiffer or softer, and a permittivity is given as over a value where a direction that carries a dipole is too flat to resolve. The permittivity between two fields is the change in electric displacement over the change in field, each applied to the relaxed cell. An axis's soft mode is the lowest transverse vibration that gives at least a tenth of the ions' permittivity along it, or else the one that gives most. Where several give about a tenth, a slight change in the forces can change which that is. A negative frequency is an imaginary one. A polar distortion is one that allows a polarisation which the ions on their ideal sites wouldn't, and may be only a dopant's off-centring. Shifts are from the nearest ideal sites, less the anions' mean shift. Their polarisation has no part from the electrons, and includes that of the atoms that move around a dopant or vacancy, which isn't ferroelectricity. Space groups hold within 0.012 Å, and coordinations are Hoppe's effective ones. A cell's framework is the bonds of the cations on Ti's sites, up to 1.3 times each one's mean length. The cell counts as its phase while it keeps most of the ideal framework's bonds, gains few others, and keeps roughly its shape, so it may be tilted, distorted, or rebuilt around a dopant.", "known_errors": ["Against measurements, where the first method is judged by marks that were set beforehand. In these checks alone, a cell with any polar distortion counts as having a 1/ε of 0, since none of the measured crystals is ferroelectric.", "1/ε of rutile, anatase, SnO₂ and GeO₂ at room temperature, in r²SCAN+rVV10, PBEsol and the LDA: 7 values are off by a mean 27%, 31% and 21%, or with signs −23%, −31% and −19% (mark 20%). That misses.", "1/ε of rutile, titanates and BaZrO₃ under 50 K, in r²SCAN+rVV10, PBEsol and the LDA: 6 values are off by a mean 32%, 49% and 31%, or with signs −27%, −49% and −2.7% (mark 20%). That misses.", "1/ε between undoped oxides or their axes, in r²SCAN+rVV10, PBEsol and the LDA: 20 changes are off by 23%, 24% and 26% of their mean size (mark 50%); the sign is right in 20, 20 and 20 of 20 (mark 80%). That passes. Scored again afterwards, with each polar cell's own permittivity: 20 changes are off by 24%, 26% and 26% of their mean size; the sign is right in 20, 19 and 20 of 20.", "1/ε with doping or alloying, in rutile, perovskites and MgO, where Al in rutile has only a sign, in r²SCAN+rVV10, PBEsol and the LDA: 7 changes are off by 132%, 122% and 136% of their mean size (mark 50%); the sign is right in 8, 5 and 7 of 10 (mark 80%). That misses. Scored again afterwards, with each polar cell's own permittivity: 7 changes are off by 62%, 72% and 63% of their mean size; the sign is right in 8, 6 and 7 of 10.", "SrTiO₃'s permittivity between ±1 MV/cm at room temperature, from a fit that is probably extrapolated, and which of two directions in rutile a field lowers more, in r²SCAN+rVV10, PBEsol and the LDA: 1 value is off by 39%, 54% and 17%, or with signs 39%, 54% and 17% (mark 30%); the sign is right in 1, 1 and 1 of 1 (mark 100%). That misses.", "Undoped oxides' soft modes at room temperature, in r²SCAN+rVV10, PBEsol and the LDA: 11 values are off by a mean 17%, 27% and 15%, or with signs −14%, −27% and −9% (mark 15%). That misses.", "Undoped oxides' lattice constants at room temperature, in r²SCAN+rVV10, PBEsol and the LDA: 12 values are off by a mean 0.2%, 0.3% and 1.2%, or with signs −0.2%, −0.3% and −1.2% (mark 0.5%). That passes.", "Undoped oxides' optical permittivity, which for the first method is PBEsol's on its structure, in r²SCAN+rVV10, PBEsol and the LDA: 7 values are off by a mean 15%, 16% and 15%, or with signs 15%, 16% and 15% (mark 10%). That misses.", "Undoped oxides' gaps, mostly optical ones, in HSE06, the dielectric-dependent hybrid, r²SCAN+rVV10, PBEsol and the LDA: 18 values are off by a mean 8%, 6%, 29%, 42% and 40%, or with signs −2.6%, 3.0%, −29%, −42% and −40% (mark 10%); 11 changes are off by 38%, 20%, 38%, 48% and 43% of their mean size (mark 50%); the sign is right in 10, 11, 10, 9 and 10 of 11 (mark 80%). That passes.", "Undoped rutile TiO₂ is much too soft here. Its permittivity in r²SCAN+rVV10 is about 270 along a and 440 along c, against a measured 90 and 167 at room temperature, and 115 and 251 at 4 K (Samara and Peercy). So it probably turns polar too readily with strain or dopants. In PBEsol even the stress-free crystal distorts, by its vibration at (½, ½, ¼), which the real one doesn't.", "A ferroelectric cell's permittivity is that of one frozen domain. So a dopant or strain that makes it more polar can lower it here, and yet raise it at room temperature, by bringing the Curie point nearer. No such permittivity has a check against measurements.", "A finer k-mesh moved a soft mode's force constant by up to 0.1 eV/Å² in rutile, anatase and SrTiO₃, which is about 3% of a permittivity of 100, and 30% of one of 1,000. Equivalent axes can differ by as much. Four cases were repeated whole on finer meshes, which moved their gaps by under 1%.", "In the first 63 repeats in Quantum ESPRESSO, with other potentials, PBEsol's 1/ε differed by a median 3%. Soft crystals differed more: KTaO₃'s permittivity was about 330 here and 2,500 there, and BaO's 109 and 75.", "A doped cell is one arrangement, and not an average over them. So the arrangement, and the cell's shape, can decide the sign of a change, and of a trend with the share.", "The learned potential slightly favours polar forms. Of the first 135 cells that were searched again from another seed, two ended lower, by 1 and 4 meV per formula unit. "], "doubts": ["Some of these results are doubtful; see the notes after them."], "static_permittivity_along_a_b_c": {"r²SCAN+rVV10": [47.1, 47.1, 44.9], "PBEsol": [51.4, 51.4, 47.7], "LDA": [48.0, 48.0, 43.0]}, "mean_static_permittivity": {"r²SCAN+rVV10": 46.4, "PBEsol": 50.2, "LDA": 46.4}, "principal_static_permittivities": {"r²SCAN+rVV10": [34.8, 45.0, 59.4], "PBEsol": [34.7, 47.8, 68.1], "LDA": [39.2, 43.0, 56.8]}, "optical_permittivity_along_a_b_c": {"PBEsol on the r²SCAN+rVV10 structure": [5.34, 5.34, 6.12], "PBEsol": [5.31, 5.31, 6.11], "LDA": [5.38, 5.38, 6.14]}, "along b (the most polarisable axis in PBEsol)": {"static_permittivity's_numerical_range": {"r²SCAN+rVV10": [46.0, 48.3], "PBEsol": [49.9, 53.1], "LDA": [46.8, 49.4]}, "permittivity_between_fields_of_±1_MV_per_cm": {"r²SCAN+rVV10": 47.0, "PBEsol": 50.7, "LDA": 47.8}, "polarisation_gained_in_each_field_uC_per_cm2": {"r²SCAN+rVV10": [4.01, 4.14], "PBEsol": [4.36, 4.45], "LDA": [4.07, 4.22]}, "energy_stored_in_each_field_J_per_cm3": {"r²SCAN+rVV10": [1.98, 2.07], "PBEsol": [2.15, 2.22], "LDA": [1.99, 2.13]}}, "soft_mode_along_a_b_c_per_cm": {"r²SCAN+rVV10": [169, 169, 262], "PBEsol": [160, 160, 175], "LDA": [170, 170, 269]}, "its_share_of_the_ions'_permittivity": {"r²SCAN+rVV10": [0.36, 0.36, 0.62], "PBEsol": [0.38, 0.38, 0.12], "LDA": [0.28, 0.28, 0.55]}, "the_cell's_lowest_and_highest_optical_vibration_per_cm": {"PBEsol": [62, 779]}, "gap_eV": {"r²SCAN+rVV10": 3.1, "PBEsol": 2.74, "LDA": 2.69, "HSE06": 4.34, "dielectric-dependent hybrid": 4.41}, "dielectric-dependent_hybrid's_share_of_exact_exchange": 0.179, "space_group": {"r²SCAN+rVV10": "Cm, with a polar distortion", "PBEsol": "Cm, with a polar distortion", "LDA": "Cm, with a polar distortion"}, "a_b_c_A": {"r²SCAN+rVV10": [4.799, 4.799, 3.181], "PBEsol": [4.801, 4.801, 3.167], "LDA": [4.758, 4.758, 3.15]}, "angles_deg": {"r²SCAN+rVV10": [90.0, 90.0, 89.6], "PBEsol": [90.0, 90.0, 89.5], "LDA": [90.0, 90.0, 89.7]}, "volume_per_formula_unit_A3": {"r²SCAN+rVV10": 36.63, "PBEsol": 36.49, "LDA": 35.66}, "mean_polar_shift_of_Ti_along_a_b_c_A": {"r²SCAN+rVV10": [0.106, 0.106, -0.01], "PBEsol": [0.113, 0.113, -0.009], "LDA": [0.089, 0.089, -0.006]}, "polarisation_of_the_ions'_shifts_by_formal_charges_uC_per_cm2": {"r²SCAN+rVV10": 8.1, "PBEsol": 8.6, "LDA": 6.9}, "what_explains_them_in_r²SCAN+rVV10": {"by_element": {"Ti": {"mean_bond_A": 1.96, "shortest_bond_A": 1.87, "coordination": 5.5, "largest_shift_A": 0.18, "mean_PBEsol_born_charge_along_a_b_c_e": [5.51, 5.52, 6.49]}, "Zr": {"mean_bond_A": 2.095, "shortest_bond_A": 2.06, "coordination": 6.0, "largest_shift_A": 0.09, "mean_PBEsol_born_charge_along_a_b_c_e": [5.62, 5.62, 6.73]}, "O": {"largest_shift_A": 0.14, "mean_PBEsol_born_charge_along_a_b_c_e": [-2.8, -2.8, -3.33]}}, "framework's_bonds": {"ideal": 48, "lost": 0, "new": 0}, "valence_edge": {"over_the_mean_potential_at_the_oxygen_cores_eV": 122.3, "elements'_shares": {"O": 0.99}}, "conduction_edge": {"over_the_mean_potential_at_the_oxygen_cores_eV": 125.4, "elements'_shares": {"Ti": 0.83, "O": 0.09, "Zr": 0.08}}}, "changes": {"from": "rutile TiO₂, stress-free", "1000 over the mean static permittivity": {"r²SCAN+rVV10": 18.5, "PBEsol": 17.8, "LDA": 17.5, "methods_agree_on_the_sign": "yes"}, "the permittivity between fields of ±1 MV/cm along the most polarisable axis": {"r²SCAN+rVV10": -257.0, "PBEsol": -364.3, "LDA": -224.2, "methods_agree_on_the_sign": "yes"}, "the gap, in eV": {"r²SCAN+rVV10": 0.89, "PBEsol": 0.87, "LDA": 0.85, "HSE06": 0.94, "dielectric-dependent hybrid": 1.41, "methods_agree_on_the_sign": "yes"}}, "r²SCAN+rVV10_structure": {"cell_A": [[4.816, 4.816, 0.003], [4.782, -4.782, 0.0], [-4.801, -0.019, -6.363]], "fractional_positions": {"Ti": "0.3900 0.8750 0.7499; 0.7759 0.7515 0.5030", "Zr": "0.1362 0.6299 0.2597; 0.8692 0.3735 0.7471; 0.2468 0.2516 0.5032; 0.6167 0.1223 0.2446; 0.9993 0.9944 0.9888; 0.5033 0.5035 0.0069", "O": "0.3751 0.1737 0.7544; 0.3751 0.5806 0.7544; 0.0549 0.7561 0.5122; 0.4492 0.7610 0.5219; 0.1202 0.3165 0.2449; 0.1202 0.9284 0.2449; 0.1938 0.5006 0.0012; 0.8652 0.0559 0.7303; 0.8652 0.6744 0.7303; 0.5487 0.2479 0.4958; 0.9407 0.2480 0.4959; 0.6326 0.4449 0.2691; 0.3012 0.9927 0.9854; 0.6814 0.9917 0.9833; 0.6326 0.8242 0.2691; 0.8063 0.5018 0.0036"}}, "notes_on_the_results": {"doubts": ["In r²SCAN+rVV10, PBEsol and the LDA the cell is polar, so its permittivity may be a frozen ferroelectric's, and far from that at room temperature."]}, "run_times": ["a search with the learned potential PET-MAD, 5 runs (24 atoms): 59 to 92 s each on 16 vCPUs (AMD EPYC, Intel Xeon).", "PBEsol relaxation in VASP, 8 runs (24 atoms): 75 to 353 s each on 16 vCPUs (AMD EPYC).", "PBEsol forces on displaced atoms in VASP, 11 runs (24 atoms): 719 to 3,006 s each on 16 vCPUs (AMD EPYC, Intel Xeon).", "r²SCAN+rVV10 relaxation in VASP, 5 runs (24 atoms): 427 to 1,390 s each on 16 vCPUs (AMD EPYC, Intel Xeon).", "PBEsol permittivity and Born charges by perturbation theory in VASP, 3 runs (24 atoms): 679 to 1,530 s each on 16 vCPUs (AMD EPYC, Intel Xeon).", "r²SCAN+rVV10 forces on displaced atoms in VASP, 9 runs (24 atoms): 671 to 1,064 s each on 16 vCPUs (AMD EPYC, Intel Xeon).", "r²SCAN+rVV10 relaxation under constant forces in VASP, 2 runs (24 atoms): 1,337 to 1,536 s each on 16 vCPUs (AMD EPYC).", "r²SCAN+rVV10 levels on a fine mesh in VASP (24 atoms): 669 s on 16 vCPUs (AMD EPYC).", "PBEsol relaxation under constant forces in VASP, 2 runs (24 atoms): 262 to 336 s each on 16 vCPUs (Intel Xeon).", "PBEsol levels on a fine mesh in VASP, 5 runs (24 atoms): 175 to 539 s each on 16 vCPUs (AMD EPYC, Intel Xeon).", "LDA relaxation in VASP, 4 runs (24 atoms): 69 to 383 s each on 16 vCPUs (AMD EPYC, Intel Xeon).", "LDA forces on displaced atoms in VASP, 4 runs (24 atoms): 411 to 992 s each on 16 vCPUs (AMD EPYC).", "LDA permittivity and Born charges by perturbation theory in VASP (24 atoms): 1,054 s on 16 vCPUs (AMD EPYC).", "LDA relaxation under constant forces in VASP, 2 runs (24 atoms): 209 to 245 s each on 16 vCPUs (AMD EPYC, Intel Xeon).", "LDA levels on a fine mesh in VASP (24 atoms): 176 s on 16 vCPUs (Intel Xeon).", "HSE06 single point in VASP, 4 runs (24 atoms): 535 to 1,039 s each on 32 vCPUs (AMD EPYC).", "dielectric-dependent hybrid single point in VASP (24 atoms): 431 s on 32 vCPUs (Intel Xeon).", "a relaxation with the learned potential PET-MAD (24 atoms): 29 s on 8 vCPUs (Intel Xeon)."]}